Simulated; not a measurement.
{"formula": "C17H18O3", "space_group": "P-1", "property": "band gap", "method": {"name": "HSE06, without phonons or spin–orbit coupling, but for the values that name the coupling", "program": "dft", "known_error": ""}, "notes": ["Coordinates of k are in the reciprocal axes of the conventional cell."], "values": {"band_gap_eV": 3.45, "gap_type": "indirect", "valence_top_at": "zone-boundary point k = (0, 0.5, 0)", "conduction_bottom_at": "zone-boundary point k = (0.5, 0.5, 0)", "least_direct_gap_eV": 3.62, "least_direct_gap_at": "zone-boundary point k = (0, 0.5, 0)", "band_gap_with_spin_orbit_eV": 3.45}, "structure": {"cell": {"a": 6.182, "b": 9.144, "c": 11.666, "alpha": 87.42, "beta": 88.63, "gamma": 86.6}, "sites": [["C", "2i", 0.0272, 0.252, 0.4312], ["C", "2i", 0.0224, 0.915, 0.1997], ["C", "2i", 0.0643, 0.8701, 0.3262], ["C", "2i", 0.0695, 0.2607, 0.3137], ["C", "2i", 0.0738, 0.5889, 0.154], ["C", "2i", 0.0915, 0.31, 0.9027], ["C", "2i", 0.1436, 0.1949, 0.6314], ["C", "2i", 0.1672, 0.1731, 0.8364], ["C", "2i", 0.1931, 0.2136, 0.5088], ["C", "2i", 0.2078, 0.6608, 0.9795], ["C", "2i", 0.2481, 0.5719, 0.0853], ["C", "2i", 0.2615, 0.2256, 0.7222], ["C", "2i", 0.2785, 0.2296, 0.2707], ["C", "2i", 0.3323, 0.0824, 0.9091], ["C", "2i", 0.4023, 0.1813, 0.464], ["C", "2i", 0.4444, 0.1893, 0.3464], ["C", "2i", 0.4664, 0.4229, 0.6468], ["H", "2i", 0.0261, 0.9684, 0.8088], ["H", "2i", 0.0617, 0.7112, 0.7451], ["H", "2i", 0.0485, 0.5387, 0.2386], ["H", "2i", 0.1046, 0.963, 0.3758], ["H", "2i", 0.1369, 0.7258, 0.5363], ["H", "2i", 0.1665, 0.8968, 0.1451], ["H", "2i", 0.2013, 0.7886, 0.3332], ["H", "2i", 0.2365, 0.3679, 0.9211], ["H", "2i", 0.2549, 0.042, 0.9884], ["H", "2i", 0.3114, 0.2351, 0.179], ["H", "2i", 0.3087, 0.4746, 0.6231], ["H", "2i", 0.3957, 0.5046, 0.1], ["H", "2i", 0.3981, -0.0119, 0.8626], ["H", "2i", 0.3932, 0.8373, 0.6866], ["H", "2i", 0.4658, 0.1481, 0.9316], ["H", "2i", 0.4385, 0.4984, 0.3124], ["H", "2i", 0.4493, 0.6149, 0.4308], ["H", "2i", 0.4699, 0.856, 0.4775], ["O", "2i", 0.008, 0.7314, 0.9886], ["O", "2i", 0.3208, 0.6752, 0.8937], ["O", "2i", 0.4386, 0.305, 0.7294]], "relaxed_in": "r²SCAN+rVV10", "starting_structure": "a measured one from the Crystallography Open Database"}, "ground_state": {"method": "r²SCAN+rVV10", "program": "dft", "energy_above_hull_meV_per_atom": 191, "band_gap_eV": 2.55, "magnetic_order": "none"}, "notes_on_the_results": {"notes": ["Spin–orbit coupling doesn't change the gap in r²SCAN on this structure, and so is taken not to change HSE06's."]}, "run_times": {"this_property": ["HSE06 single point with band energies (76 atoms, 18 k-points, bands at 6 k-points): 45 s on 32 vCPUs (Intel Xeon).", "r²SCAN single point, 2 runs (76 atoms): 8 s (16 k-points) and 36 s (64 k-points) on 16 vCPUs (Intel Xeon).", "r²SCAN single point with band energies, 2 runs (76 atoms, 16 k-points): 24 s (bands at 29 k-points) and 36 s (bands at 85 k-points) on 16 vCPUs (Intel Xeon).", "r²SCAN+SOC single point with band energies (76 atoms, 16 k-points, with a search for the band edges over many further k-points): 38 s on 16 vCPUs (Intel Xeon).", "Together these used 62 vCPU-minutes.", "Of these, the runs added for a study of the band edges with spin–orbit coupling (methods run: r²SCAN, r²SCAN+SOC) used 38 vCPU-minutes.", "A calculation may also rest on runs that weren't added for it."]}}